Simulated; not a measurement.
{"formula": "LaAl4", "space_group": "I4/mmm", "property": "orbital make-up of the electronic states", "method": {"name": "r²SCAN, with Löwdin's projections of the states", "program": "our DFT code", "known_error": "In our tests on 61 crystals, our DFT code and VASP agreed within 0.05 eV on a centre and 1 point on a share nine times in ten, but another choice of orbitals often changes a share by 10 to 60% of itself, and typically moves a centre by 0.1 eV, or by 0.3 for an early metal's d and 0.7 for a metal's p."}, "notes": ["Our DFT code projects the states on free atoms' orbitals, made orthogonal by Löwdin's method, and our own script averages over energy, so counts and shares are approximate.", "A shell's centre is the mean energy of the middle 80% of its filled states, over all its element's atoms, and its marks are the means around their 10% and 90% points. Its count includes its share of the bonds, so a formally empty shell has one too.", "Energies are from the Fermi level, and states are counted down to −12 eV, or −17 for La 5d and Al 3p. A shell may have gaps between its marks, so its centre is a mean and needn't be a level. Weight in a distant band can pull a mark far out, and the centre too.", "Densities of states are of both spins, and are converged to about 5%, except beside narrow peaks and in dips. Those at the Fermi level are averaged over about 0.1 eV, so beside a steep edge they take in its tail.", "The rest of the states lies in shells that aren't named, such as most elements' outer s, or in no orbital, as between the atoms. Most metals' empty p shells aren't projected on, so their neighbours' counts and shares take in part of that weight.", "The d shell of La is wide enough to take in part of the neighbours' states, so its weight in the filled states and at the Fermi level can be too high.", "The f shell of La is empty in the free atom, so its count is mixed in from other states, and its weight in the filled states and at the Fermi level depends much on the projection."], "structure": {"cell": {"a": 4.366, "c": 11.133}, "sites": [["La", "2a", 0, 0, 0], ["Al", "4d", 0, 0.5, 0.25], ["Al", "4e", 0, 0, 0.3846]], "relaxed_in": "r²SCAN", "starting_structure": "a calculated one from the Materials Project"}, "values": {"filled_shells": {"La 5d": {"electrons_per_atom": 2.3, "centre_eV": -2.44, "lower_mark_eV": -6.3, "upper_mark_eV": -0.3}, "La 4f": {"electrons_per_atom": 0.2, "centre_eV": -1.31, "lower_mark_eV": -4.3, "upper_mark_eV": -0.1}, "Al 3p": {"electrons_per_atom": 2.1, "centre_eV": -3.46, "lower_mark_eV": -7.4, "upper_mark_eV": -1.1}}, "states_at_the_fermi_level_per_eV_per_atom": 0.5, "mean_states_per_eV_per_atom_in_ranges_from_the_fermi_level": {"−1.5 to 0 eV": 0.31, "−0.3 to 0 eV": 0.51, "0 to 0.3 eV": 0.44, "0 to 1.5 eV": 0.66}, "shares_at_the_fermi_level_percent": {"Al 3p": 36, "La 5d": 34, "La 4f": 7, "the rest": 23}, "states_at_the_fermi_level_per_eV_per_atom_of_its_element": {"La 5d": 0.84, "La 4f": 0.17, "Al 3p": 0.22}}, "ground_state": {"method": "r²SCAN", "program": "our DFT code", "energy_above_hull_meV_per_atom": 5, "magnetic_order": "none"}, "notes_on_the_results": {"notes": ["Within 1.5 eV of the Fermi level the density of states, per eV and atom and averaged over about 0.1 eV, is highest (0.95) at the upper end of that range. Within 1.5 eV of the Fermi level it is lowest (0.20) at −1.00 eV.", "The remaining notes are on the crystal's structure and ground state.", "The crystal's relaxation began in space group Imm2 with 15 atoms in the primitive cell, and ended within 0.03 Å of the higher symmetry of space group I4/mmm."]}, "run_times": {"this_property": ["Our DFT code, r²SCAN single point with density of states (5 atoms, 9×9×9 k-mesh, 16×16×16 k-mesh for the density of states): 19 s on 4 vCPUs (AMD EPYC)."]}}